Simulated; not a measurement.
{"formula": "CrFeNi3", "space_group": "C2/m", "property": "relaxed structure and formation energy", "method": {"name": "r²SCAN", "program": "dft", "known_error": "On magnetic metals in our tests, it missed measured formation enthalpies by 0.08 eV per atom and volumes by 2% on average. Its competing phases and elements may have used any of our builds. Put on one zero, their energies agreed within 0.13 meV per atom in nine of ten, but about one magnetic run in fifty ended in another state."}, "notes": ["A learned potential took the relaxation's first steps, and DFT finished it. No distortion of lower symmetry was looked for, except any that an order of spins or orbitals brings, so the crystal may be unstable against one.", "The hull is built from a list of measured and predicted phases of these elements, in the same method. Most of those were relaxed by a learned potential and then loosely by DFT, which in a few left the potential's cell as it was.", "In our tests the cohesive energies of 22 transition metals missed by 0.4 eV per atom on average, and a compound carries its elements' errors in proportion.", "The states at the Fermi level are averaged over about 0.1 eV.", "A label such as Ni1 counts that element's sites, in the structure's order.", "The formation energy is relative to antiferromagnetic bcc Cr, ferromagnetic bcc Fe and ferromagnetic fcc Ni.", "Our list of phases has no other structure of this formula, so none was compared.", "r²SCAN puts the magnetic metals Cr, Fe and Co too low in energy beside many of their compounds, so one that has been made can seem unstable, most of all where that element is among its competing phases. In our tests, the formation energies of CoSb, Co₂P, Zr₂Co, HfCo₂, FeGe, FeSi and Cr₃Si lay about 0.1 to 0.2 eV per atom above measured ones, but those of Pt's alloys with Cr or Fe (CrPt₃, FePt, FePt₃ and Fe₃Pt) lay about as far below.", "r²SCAN can give a metal moments that are too large, or that the real one lacks, and can choose the wrong order."], "values": {"formation_energy_eV_per_atom": 0.021, "energy_above_hull_meV_per_atom": 125, "cohesive_energy_eV_per_atom": 4.4, "band_gap_eV": 0.0, "states_at_fermi_level_per_eV_per_atom": 0.84, "unenhanced_sommerfeld_coefficient_mJ_per_K2_per_mol_of_atoms": 1.98, "density_g_per_cm3": 8.32, "volume_Å3_per_atom": 11.33, "magnetic_order": "antiferromagnetic", "kind_of_order_is_decided_in_this_method": true, "net_moment_μB_per_formula_unit": 0.0, "dimensions_of_bonding": 3, "is_polar": false, "nearest_neighbours_Å": {"Fe–Ni": 2.43, "Ni–Ni": 2.48, "Cr–Ni": 2.52}, "neighbours": {"Cr": "9 Ni at 2.52 to 2.59 Å and 3 Cr (2 at 2.52 and 1 at 2.57 Å) [cuboctahedron]", "Fe": "9 Ni at 2.43 to 2.54 Å and 3 Fe (1 at 2.50 and 2 at 2.59 Å) [cuboctahedron]", "Ni1": "6 Ni at 2.48 to 2.52 Å, 5 Fe (3 at 2.50 and 2 at 2.51 Å) and 1 Cr at 2.53 Å [cuboctahedron]", "Ni2": "3 Fe (2 at 2.45 and 1 at 2.54 Å), 6 Ni at 2.50 to 2.54 Å and 3 Cr (2 at 2.55 and 1 at 2.59 Å) [cuboctahedron]", "Ni3": "1 Fe at 2.43 Å, 6 Ni (4 at 2.51, 1 at 2.54 and 1 at 2.61 Å) and 5 Cr (2 at 2.52, 1 at 2.54 and 2 at 2.58 Å) [cuboctahedron]"}, "shortest_distances_of_other_pairs_Å": {"Cr–Fe": 3.5}, "lowest_mixture_of_other_formulas": [{"formula": "FeNi3", "space_group": "Pm-3m", "share_of_atoms": 0.8, "formation_energy_eV_per_atom": -0.13, "structure_is_from": "the Materials Project"}, {"formula": "Cr", "share_of_atoms": 0.2}], "energy_above_that_mixture_meV_per_atom": 125}, "structure": {"cell": {"a": 7.984, "b": 3.559, "c": 7.978, "beta": 89.78}, "sites": [["Cr", "4i", 0.1518, 0, 0.4464], ["Fe", "4i", 0.3535, 0, 0.0559], ["Ni", "4i", 0.0532, 0, 0.146], ["Ni", "4i", 0.2446, 0, 0.7575], ["Ni", "4i", 0.4532, 0, 0.3435]], "relaxed_in": "r²SCAN", "before_relaxation": {"source": "a calculated one from the Alexandria database", "space_group": "C2/m", "cell": {"a": 7.936, "b": 3.495, "c": 8.05, "beta": 91.02}, "sites": [["Cr", "4i", 0.159, 0, 0.4472], ["Fe", "4i", 0.3508, 0, 0.0544], ["Ni", "4i", 0.0528, 0, 0.1497], ["Ni", "4i", 0.249, 0, 0.7497], ["Ni", "4i", 0.4523, 0, 0.3519]]}}, "run_times": {"relaxation_and_ground_state": ["The learned potential PET-OMat, first guess at the structure, which DFT may not use (10 atoms): 8 s on 4 vCPUs (Intel Xeon).", "r²SCAN single point, 3 runs (10 atoms): from 20 s (300 k-points, light settings) to 67 s (80 k-points, spin-polarised) on 4 vCPUs (Intel Xeon), summing to 1.9 min.", "r²SCAN single point, 46 runs (spin-polarised): from 6 s (10 atoms, 300 k-points, light settings) to 73 s (20 atoms, 432 k-points) on 16 vCPUs, summing to 17 min.", "r²SCAN relaxation, 5 runs (spin-polarised): from 19 s (10 atoms, 384 k-points, 8 steps) to 47 s (20 atoms, 192 k-points, 6 steps) on 16 vCPUs, summing to 2.6 min.", "r²SCAN single point with band energies, 2 runs (20 atoms, 432 k-points, spin-polarised): 46 s (bands at 158 k-points) and 51 s (bands at 157 k-points) on 16 vCPUs (AMD EPYC).", "Together these used 5.9 vCPU-hours."]}}